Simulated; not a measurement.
{"film": "amorphous Ga–Zn oxide (Ga:Zn = 1:5)", "defect": "one H in an oxygen vacancy", "method": "Plane-wave PAW DFT in VASP 6.6.1, with the potentials In_d, Ga_d_GW, Zn, O and H, at 450 eV, in a periodic amorphous cell of about 72 metal atoms, made self-consistent at the one k-point (¼, ¼, ¼). Each run begins with a rough one in PBEsol, which in a charged cell gives a BRMIX warning, as it starts from neutral atoms. Every run is a single point at a structure that r²SCAN relaxed in our DFT code, in a cell that a learned potential had quenched. A defect's structure is a minimum from a search about one site. It needn't be the lowest there, nor its charge the stable one. The cell has one defect for about 100 O, and a uniform background cancels any charge. Its O are matched to the perfect film's by the least movement, which also names any vacant site, and a distance from the defect is from the nearest of that site and its H. r²SCAN and LAK are meta-GGAs, and HSE06 is a screened hybrid. A hyperfine coupling, as ESR or ENDOR sees it, is between the cell's one unpaired electron and a nucleus, with the atoms at rest, scalar relativity and no spin–orbit coupling. It has an isotropic (Fermi contact) part and a dipolar one, and its principal values include both. The core's polarisation is included for O, and left out for the metals. The nuclear g-factors are 5.586 for ¹H, −0.758 for ¹⁷O, 1.231 for ¹¹⁵In, 1.344 for ⁶⁹Ga and 0.350 for ⁶⁷Zn, from PySCF's table. An atom's spin is that within its own sphere, so the atoms' spins add up to less than one, and H's small sphere holds only about 37% of a neutral H atom's. The spread is the share of the atoms over which the spin lies, by the participation ratio of their spins' sizes. The pattern's standard deviation is that in field of all the ESR lines together, resolved splittings included, from the couplings of all the cell's In, Ga and H, taken as those isotopes, over all directions, at a g of 2 and in a much greater field. It isn't one line's width, and where one nucleus gives most of it, ESR may see separate lines. In, Ga and Zn count as bonded to O within 2.65, 2.35 and 2.5 Å, and to H within 2.45, 2.2 and 2.25, and H to O within 1.3.", "film's_making": "The film is modelled by 7 cubic, periodic and stoichiometric cells of 150 atoms, with no surface and no hydrogen of their own. A learned potential cooled each from a melt, at 30 K/ps from 1,900 to 700 K, at no pressure. Most compositions were cooled more slowly, but those like this one then tend to crystallise. 1 more of this film's cells was dropped for beginning to crystallise. r²SCAN relaxed the cells to zero pressure, though a cube keeps a shear stress of about 1 GPa, and aged them: it put a vacancy (neutral, and +2) or a proton at each O, or a hydride beside each metal atom, relaxed, undid that and relaxed again, and kept any form that was over 0.04 eV lower with no O–O or metal–metal bond. A wider search can still find lower ones. A sputtered or ALD film isn't made so, and its structure may differ.", "known_errors": "Such a form is almost never the stable one, and many sites have none. Of about 2,100, 99% lay over the mean of the two neighbouring charges in HSE06, and a neutral H atom by 1.7 to 3.2 eV. In eight small radicals in r²SCAN, each element's largest principal values were on average within 3% of those of PySCF with all electrons. In another, whose spin lies in a p orbital of O, r²SCAN's isotropic part there was 50% too large, and HSE06's 4%. At a Zn with spin in its d shell, the core's term that is left out can exceed the isotropic coupling. In six defects' cells in r²SCAN, four k-points moved the largest isotropic coupling by at most 3%, though in three the gap closed, so a larger cell, which wasn't tried, might not hold the electron so. LAK's and HSE06's values are at r²SCAN's structure, and would differ at their own. No second code has repeated a film.", "lab_check": "Against the largest principal values at ten nuclei, of interstitial Zn in ZnSe, H in CaF₂, muonium in MgO and the radicals ZnH, GaO and InO, HSE06's median miss was 5%, with eight within 30%, which passes our bars of 15% and three quarters. r²SCAN's was 5%, and LAK's 6%. But the only Ga and In among them, in GaO and InO, were 46 and 68% too small in HSE06, 30 and 44% in r²SCAN, and 10 and 12% in LAK. We found no measured coupling of a vacancy, or in a film.", "series": "Hyperfine couplings: single H atoms in oxygen vacancies in amorphous Ga–Zn oxide (Ga:Zn = 1:5)", "cell": {"name": "cell 7, site 147", "atoms_with_no_defect": "Ga12 Zn60 O78", "side_Å": 12.29, "film's_density_g/cm³": 5.27}, "charge": "0", "hydrogen_is": "H on metal", "metals_about_the_vacant_site_in_the_perfect_film": "Zn4", "atoms_within_4_Å_of_the_defect_or_described_below,_by_their_numbers_in_this_cell,_xyz_in_Å": "the vacant site: 0.74 -0.58 -0.08; H 149: 0.00 0.00 0.00; Zn 61: 0.55 0.99 -1.24; Zn 46: -1.20 -0.47 1.08; Zn 35: 1.45 -2.00 -1.37; Zn 68: 2.43 -1.14 1.06; O 101: -1.16 1.19 -2.29; O 135: 0.73 2.78 -0.46; O 142: 1.28 -1.97 2.42; O 93: -0.78 0.30 2.83; O 128: -1.47 -2.42 0.99; O 147: 0.40 -1.32 -2.97; O 109: 3.09 0.71 1.44; O 79: -3.05 -0.09 0.48; Zn 55: -2.74 1.17 -1.06; O 73: 1.96 0.95 -2.59; O 112: 0.32 -3.62 -1.34; Zn 34: -1.47 -0.64 -2.90; Zn 64: 0.00 -3.38 1.85; O 102: 3.25 -2.06 -2.04; Zn 49: 0.05 2.03 2.88; Zn 38: -1.52 -3.23 -0.78; Zn 71: 2.36 2.58 0.71; Zn 18: -1.03 3.44 0.06; Zn 47: 0.57 -0.77 3.76; O 127: -1.37 3.10 1.96; O 85: 4.44 -1.64 0.76; Ga 9: 1.48 -0.19 -3.94; O 106: -2.50 -2.22 -2.16; Zn 17: 3.32 -2.62 -3.91", "about_this_form": ["In r²SCAN this form's highest filled level lies over the conduction edge or within 0.3 eV of it, so in a larger cell the band may take its electrons."], "electrons": "one more than O²⁻, OH⁻, H⁻ and H₂ need", "spin's_spread": {"r²SCAN": 0.056, "LAK": 0.053, "HSE06": 0.045}, "atom_with_the_most_spin_in_its_sphere": {"r²SCAN": "Zn 68", "LAK": "Zn 68", "HSE06": "Zn 68"}, "nuclei,_which_are_any_H_and_the_atoms_with_the_most_spin_or_contact_density": [{"nucleus": "¹H of atom 149", "neighbours_(and_how_many_O_each_metal_has)": "Zn at 1.68 Å (3 O), Zn at 1.68 Å (3 O); nearest O at 2.83 and 2.91 Å", "spin_in_s,_p_and_d": {"r²SCAN": "0.017 0.001 0.000", "LAK": "0.017 0.001 0.000", "HSE06": "0.015 0.001 0.000"}, "isotropic_coupling_MHz": {"r²SCAN": 68.6, "LAK": 66.7, "HSE06": 58.6}, "principal_values_MHz": {"r²SCAN": [64.8, 65.6, 75.5], "LAK": [62.9, 63.5, 73.8], "HSE06": [54.2, 54.8, 66.7]}}, {"nucleus": "⁶⁷Zn of atom 68", "neighbours": "O at 1.96, 2.00 and 2.09 Å; nearest metal Zn at 2.75 Å", "from_the_defect_Å": 2.11, "in_the_perfect_film": "O at 1.96, 1.96, 2.03 and 2.14 Å; nearest metal Zn at 2.88 Å", "moved_from_there_Å": 0.31, "spin_in_s,_p_and_d": {"r²SCAN": "0.075 0.054 0.008", "LAK": "0.077 0.057 0.006", "HSE06": "0.081 0.056 0.008"}, "isotropic_coupling_MHz": {"r²SCAN": 342, "LAK": 335, "HSE06": 359}, "principal_values_MHz": {"r²SCAN": [330, 334, 361], "LAK": [322, 326, 356], "HSE06": [347, 350, 380]}}, {"nucleus": "⁶⁷Zn of atom 35", "neighbours": "O at 1.93, 1.97 and 2.04 Å; nearest metal Zn at 2.75 Å", "from_the_defect_Å": 2.04, "in_the_perfect_film": "O at 1.94, 1.96, 2.00 and 2.00 Å; nearest metal Zn at 2.93 Å", "moved_from_there_Å": 0.25, "spin_in_s,_p_and_d": {"r²SCAN": "0.065 0.056 0.008", "LAK": "0.068 0.059 0.006", "HSE06": "0.071 0.059 0.008"}, "isotropic_coupling_MHz": {"r²SCAN": 296, "LAK": 297, "HSE06": 312}, "principal_values_MHz": {"r²SCAN": [284, 288, 316], "LAK": [284, 288, 318], "HSE06": [299, 303, 333]}}, {"nucleus": "¹⁷O of atom 102", "neighbours_(and_how_many_O_each_metal_has)": "Ga at 1.82 Å (4 O), Zn at 1.93 Å (3 O), Zn at 1.95 Å (4 O)", "from_the_defect_Å": 3.51, "in_the_perfect_film": "Ga at 1.82 Å (4 O), Zn at 1.94 Å (4 O), Zn at 1.96 Å (4 O)", "moved_from_there_Å": 0.17, "spin_in_s,_p_and_d": {"r²SCAN": "0.007 0.048 0.000", "LAK": "0.007 0.052 0.000", "HSE06": "0.008 0.047 0.000"}, "isotropic_coupling_MHz": {"r²SCAN": -66.3, "LAK": -67.6, "HSE06": -66.3}, "principal_values_MHz": {"r²SCAN": [-56.5, -56.8, -85.6], "LAK": [-57.9, -58.3, -86.6], "HSE06": [-56.4, -57.0, -85.6]}}, {"nucleus": "¹⁷O of atom 142", "neighbours_(and_how_many_O_each_metal_has)": "Zn at 1.94 Å (4 O), Zn at 1.96 Å (3 O), Zn at 1.99 Å (4 O), Zn at 1.99 Å (4 O)", "from_the_defect_Å": 2.91, "in_the_perfect_film": "Zn at 1.94 Å (4 O), Zn at 1.96 Å (4 O), Zn at 1.97 Å (4 O), Zn at 1.99 Å (4 O)", "moved_from_there_Å": 0.05, "spin_in_s,_p_and_d": {"r²SCAN": "0.006 0.030 0.000", "LAK": "0.006 0.034 0.000", "HSE06": "0.006 0.029 0.000"}, "isotropic_coupling_MHz": {"r²SCAN": -54.6, "LAK": -53.9, "HSE06": -55.5}, "principal_values_MHz": {"r²SCAN": [-48.5, -48.9, -66.3], "LAK": [-47.6, -47.8, -66.2], "HSE06": [-49.4, -49.7, -67.4]}}, {"nucleus": "⁶⁷Zn of atom 46", "neighbours": "O at 1.95, 1.97 and 1.98 Å; H at 1.68 Å; nearest metal Zn at 2.96 Å", "from_the_defect_Å": 1.68, "in_the_perfect_film": "O at 1.97, 1.97, 2.02 and 2.02 Å; nearest metal Zn at 3.02 Å", "moved_from_there_Å": 0.29, "spin_in_s,_p_and_d": {"r²SCAN": "0.006 0.008 0.003", "LAK": "0.007 0.008 0.003", "HSE06": "0.006 0.008 0.003"}, "isotropic_coupling_MHz": {"r²SCAN": 28.2, "LAK": 28.3, "HSE06": 28.1}, "principal_values_MHz": {"r²SCAN": [26.3, 26.5, 31.8], "LAK": [26.4, 26.6, 32.0], "HSE06": [26.3, 26.5, 31.4]}}, {"nucleus": "⁶⁷Zn of atom 17", "neighbours": "O at 1.92, 1.95, 1.95 and 2.05 Å; nearest metal Ga at 3.06 Å", "from_the_defect_Å": 5.05, "in_the_perfect_film": "O at 1.92, 1.96, 1.96 and 2.06 Å; nearest metal Ga at 3.03 Å", "moved_from_there_Å": 0.1, "spin_in_s,_p_and_d": {"r²SCAN": "0.003 0.002 0.002", "LAK": "0.003 0.002 0.002", "HSE06": "0.003 0.002 0.001"}, "isotropic_coupling_MHz": {"r²SCAN": 16.0, "LAK": 14.2, "HSE06": 13.2}, "principal_values_MHz": {"r²SCAN": [15.0, 15.5, 17.4], "LAK": [13.3, 13.7, 15.6], "HSE06": [12.4, 12.8, 14.4]}}], "ESR_pattern's_standard_deviation_mT": {"whole": {"r²SCAN": 1.6, "LAK": 1.4, "HSE06": 1.2}, "without_the_nucleus_that_adds_most": {"r²SCAN": 1.0, "LAK": 0.7, "HSE06": 0.6}}, "run_times": ["r²SCAN single point with spin, and hyperfine couplings, in VASP (150 atoms): 905 s on 16 vCPUs (Intel Xeon).", "LAK single point with spin, and hyperfine couplings, in VASP (150 atoms): 1,005 s on 16 vCPUs (Intel Xeon).", "HSE06 single point with spin, and hyperfine couplings, in VASP (150 atoms): 2,784 s on 32 vCPUs (AMD EPYC)."]}